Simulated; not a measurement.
{"formula": "Ir2CrSi", "space_group": "I4/mmm", "property": "relaxed structure and formation energy", "method": {"name": "r²SCAN", "program": "our DFT code", "known_error": "On magnetic metals in our tests, it missed measured formation enthalpies by 0.08 eV per atom and volumes by 2% on average. Its competing phases and elements may have used any of our builds. Put on one zero, their energies agreed within 0.13 meV per atom in nine of ten, but about one magnetic run in fifty ended in another state."}, "notes": ["A learned potential took the relaxation's first steps, and DFT finished it. No distortion of lower symmetry was looked for, except any that an order of spins or orbitals brings, so the crystal may be unstable against one.", "The values with spin–orbit coupling rest on a further run, with no atom moved and the spins started along c. All the others leave it out. In our tests on six compounds, our DFT code and VASP differed by 0.01 eV per atom on average in the coupling's effect on the formation energy.", "The hull is built from a list of measured and predicted phases of these elements, in the same method. Most of those were relaxed by a learned potential and then loosely by DFT, which in a few left the potential's cell as it was.", "In our tests the cohesive energies of 22 transition metals missed by 0.4 eV per atom on average, and a compound carries its elements' errors in proportion.", "The states at the Fermi level are averaged over about 0.1 eV.", "Our list of phases has no other structure of this formula, so none was compared.", "r²SCAN puts the magnetic metals Cr, Fe and Co too low in energy beside many of their compounds, so one that has been made can seem unstable, most of all where that element is among its competing phases. In our tests, the formation energies of CoSb, Co₂P, Zr₂Co, HfCo₂, FeGe, FeSi and Cr₃Si lay about 0.1 to 0.2 eV per atom above measured ones, but those of Pt's alloys with Cr or Fe (CrPt₃, FePt, FePt₃ and Fe₃Pt) lay about as far below.", "r²SCAN can give a metal moments that are too large, or that the real one lacks, and can choose the wrong order."], "structure": {"cell": {"a": 3.903, "c": 6.971}, "sites": [["Ir", "4d", 0, 0.5, 0.25], ["Cr", "2a", 0, 0, 0], ["Si", "2b", 0, 0, 0.5]], "relaxed_in": "r²SCAN", "before_relaxation": {"source": "a calculated one from the Alexandria database", "space_group": "I4/mmm", "cell": {"a": 3.907, "c": 7.069}, "sites": [["Ir", "4d", 0, 0.5, 0.25], ["Cr", "2a", 0, 0, 0], ["Si", "2b", 0, 0, 0.5]]}}, "values": {"formation_energy_eV_per_atom": -0.489, "energy_above_hull_meV_per_atom": 47, "cohesive_energy_eV_per_atom": 6.09, "band_gap_eV": 0.0, "states_at_fermi_level_per_eV_per_atom": 0.27, "unenhanced_sommerfeld_coefficient_mJ_per_K2_per_mol_of_atoms": 0.63, "density_g_per_cm3": 14.53, "volume_Å3_per_atom": 13.27, "magnetic_order": "antiferromagnetic", "kind_of_order_is_decided_in_this_method": true, "net_moment_μB_per_formula_unit": 0.0, "formation_energy_with_spin_orbit_eV_per_atom": -0.469, "band_gap_with_spin_orbit_eV": 0.0, "states_at_fermi_level_with_spin_orbit_per_eV_per_atom": 0.27, "dimensions_of_bonding": 3, "is_polar": false, "nearest_neighbours_Å": {"Ir–Cr": 2.62, "Ir–Si": 2.62}, "neighbours": {"Ir": "4 Cr at 2.62 Å, 4 Si at 2.62 Å and 4 Ir at 2.76 Å [cuboctahedron]", "Cr": "8 Ir at 2.62 Å and 4 Si at 2.76 Å [cuboctahedron]", "Si": "8 Ir at 2.62 Å and 4 Cr at 2.76 Å [cuboctahedron]"}, "shortest_distances_of_other_pairs_Å": {"Cr–Cr": 3.9, "Si–Si": 3.9}, "lowest_mixture_of_other_formulas": [{"formula": "CrIrSi", "space_group": "Pnma", "share_of_atoms": 0.536, "formation_energy_eV_per_atom": -0.64, "structure_is_by_analogy": true}, {"formula": "CrIr3", "space_group": "Pm-3m", "share_of_atoms": 0.286, "formation_energy_eV_per_atom": -0.249, "structure_is_from": "the Materials Project"}, {"formula": "Ir3Si2", "space_group": "P-3m1", "share_of_atoms": 0.179, "formation_energy_eV_per_atom": -0.68, "structure_is_by_analogy": true}], "energy_above_that_mixture_meV_per_atom": 47}, "notes_on_the_results": {"notes": ["The formation energy is relative to fcc Ir, antiferromagnetic bcc Cr and diamond Si.", "It has no gap, as the valence and conduction bands overlap, by at least 0.60 eV.", "With spin–orbit coupling it has no gap, as the valence and conduction bands overlap by at least 0.60 eV. Without it there is none, as they overlap by at least 0.60 eV. The two overlaps come from different k-points, so a change in them needn't all be the coupling's."]}, "run_times": {"relaxation_and_ground_state": ["The learned potential PET-OMat, first guess at the structure, which DFT may not use (4 atoms): 8 s on 4 vCPUs (AMD EPYC).", "Our DFT code, r²SCAN single point, 11 runs: from 7 s (4 atoms, 200 k-points, spin-polarised) to 29 s (16 atoms, 200 k-points, spin-polarised, light settings) on 4 vCPUs, summing to 2.5 min.", "Our DFT code, r²SCAN single point, 3 runs (spin-polarised, light settings): from 6 s (8 atoms, 500 k-points) to 13 s (16 atoms, 216 k-points) on 16 vCPUs (AMD EPYC), summing to 29 s.", "Our DFT code, r²SCAN relaxation (4 atoms, 800 k-points, spin-polarised, 6 steps): 19 s on 4 vCPUs (Intel Xeon).", "Our DFT code, r²SCAN relaxation, 3 runs (spin-polarised): from 8 s (8 atoms, 384 k-points, 5 steps) to 15 s (8 atoms, 392 k-points, 6 steps) on 16 vCPUs (AMD EPYC), summing to 38 s.", "Our DFT code, r²SCAN single point with band energies, 2 runs (8 atoms, 810 k-points, spin-polarised): 10 s (bands at 205 k-points) and 17 s (bands at 594 k-points) on 16 vCPUs (AMD EPYC).", "Our DFT code, r²SCAN single point with band energies, 2 runs (8 atoms, 810 k-points, spin-polarised): 20 s (bands at 10 k-points) and 27 s (bands at 35 k-points) on 4 vCPUs.", "Our DFT code, r²SCAN single point with density of states (8 atoms, 216 k-points, 1,728-point k-mesh for the density of states, spin-polarised): 11 s on 16 vCPUs (Intel Xeon).", "Our DFT code, r²SCAN+SOC single point with density of states (8 atoms, 216 k-points, 1,728-point k-mesh for the density of states): 21 s on 16 vCPUs (AMD EPYC).", "Our DFT code, r²SCAN+SOC single point with band energies (8 atoms, 216 k-points, bands at 12 k-points): 27 s on 4 vCPUs (AMD EPYC).", "Together these used 51 vCPU-minutes."]}}